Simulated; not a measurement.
{"property": "binding energies and charge levels of a defect pair", "host": "wurtzite GaN", "formula": "GaN", "space_group": "P6_3mc", "defect": "Ca on a site of Ga next to Sc on a site of Ga", "symbol": "Ca_Ga–Sc_Ga", "method": "The defects' values and the gaps are calculated by DFT, and not measured. The main ones are the hybrid HSE06's, with r²SCAN's beside them where those were obtained. The program is the DFT code, a plane-wave PAW code, at 420 eV, with one mean-value k-point in each supercell. In every functional the cell is held at r²SCAN's lattice, and the host's sites and the distances between them are r²SCAN's. At each charge r²SCAN relaxed many starts in the small cell (sites, bonds made or broken, spins and random moves), and the best of those in the main cell. HSE06 then relaxed the best few at the charges that might be stable, with further starts where a carrier might settle on one atom. Charged cells have Kumagai and Oba's correction (Phys. Rev. B 89, 195205), by our own code, with the static permittivity. Band edges are the perfect crystal's in the same functional, a hybrid's from a coarse mesh plus r²SCAN's change to a fine one, and they aren't shifted to the measured gap. As a check of the size, r²SCAN's lowest structures were relaxed again in the large cell. There is no spin–orbit coupling, dispersion term or vibrational energy. Each run's spin is collinear and fixed. Open shells with no net spin were tried only on dangling bonds in a covalent crystal, or where some moments had turned over by themselves. Holes on separate anions were mostly tried only with parallel spins, so their net spin is undecided.", "known_error": "Against 60 measured levels of pairs, most of them in Si and none a deep one in an oxide, this method's HSE06 missed by 0.09 eV on average and by at most 0.42, so close levels or spins may be in the wrong order, and 14 of the 60 came out metastable or at or beyond a band's edge. Against 18 measured binding energies HSE06 missed by 0.21 eV on average and by at most 0.74, nearly always binding too strongly. Other functionals' values weren't checked against measurements. Levels in wide-gap oxides and nitrides are probably less sure, since they move with the share of exact exchange. The large cell moved about 95% of r²SCAN's levels and bindings by 0.09 eV or less, though it tends to move a layered host's further. Searching 61 defects again, with three times the random moves, found a lower state in HSE06 for 5 of them, by 0.2 to 0.5 eV, and at 7 of 183 stable charges.", "definitions": "The two parts are nearest neighbours of their kinds of site, and an interstitial lies beside its partner or on an atom beside it. A binding energy is the separate parts' energy less the pair's, so it's positive where they attract. At a fixed charge the parts share it in the cheapest way that their counted states allow, which may leave a hole (h⁺) or an electron (e⁻) to the crystal. At a given Fermi level each has its own stable charge, and electrons come and go at that level. A neutral defect is the lowest of its neutral state and its charged ones with their carriers given to the crystal, at the band's edge or self-trapped. Each charge has the lowest sites, shape and spin that were found for it, so a level may join states on unlike sites. Levels are thermodynamic. Stable charges, structures and unlabelled values are HSE06's. A level at or just beyond an edge is of a localised state, and may lie inside the real gap, above all where HSE06's is too narrow. Another functional's values are for the same charges, from its own valence band, and may lie outside its own gap. They're left out where no such state was obtained in it, or its lowest isn't counted. A state isn't counted if a carrier has over 30% of its weight spread on the far half of the atoms, so shallow, hydrogen-like levels are missing, and such a donor or acceptor shows as charged across the gap. Nor is one in which the host breaks down at an extreme charge, by joining its anions with more holes than the parts bring or by further atoms leaving their sites, though most that have a milder charge's shape do count, as do most pairs with v_O at +2. Such states weren't searched in full. A state's energy is its cell's less the perfect cell's, with its electrons exchanged at the valence band's top and no reservoir for its atoms. Its nearest atoms are in Å from its middle. An atom's moment is the spin in its share of the cell, which can be a neighbour's dangling bond's. A small v is a vacancy.", "notes_with_values_in_HSE06_unless_they_name_another_method": [], "band_gap_eV": {"HSE06": 3.2, "r2SCAN": 2.35}, "binding_energies": {"at_fixed_charge": [{"reaction": "Ca_Ga(+1) + Sc_Ga(0) → Ca_Ga–Sc_Ga(+1)", "binding_eV": {"HSE06": 0.04}}, {"reaction": "Ca_Ga(0) + Sc_Ga(0) → Ca_Ga–Sc_Ga(0)", "binding_eV": {"HSE06": 0.01, "r2SCAN": 0.01, "r2SCAN_in_the_large_cell": 0.01}}, {"reaction": "Ca_Ga(-1) + Sc_Ga(0) → Ca_Ga–Sc_Ga(-1)", "binding_eV": {"HSE06": 0.02, "r2SCAN": 0.03, "r2SCAN_in_the_large_cell": 0.04}}], "by_fermi_level_in_HSE06": [{"fermi_level": "the valence band's top", "reaction": "Ca_Ga(+1) + Sc_Ga(0) → Ca_Ga–Sc_Ga(+1)", "binding_eV": {"HSE06": 0.04}}, {"fermi_level": "mid-gap", "reaction": "Ca_Ga(-1) + Sc_Ga(0) → Ca_Ga–Sc_Ga(-1)", "binding_eV": {"HSE06": 0.02}}, {"fermi_level": "the conduction band's bottom", "reaction": "Ca_Ga(-1) + Sc_Ga(0) → Ca_Ga–Sc_Ga(-1)", "binding_eV": {"HSE06": 0.02}}], "between_neutral_defects_in_HSE06": {"binding_eV": {"HSE06": 0.01}, "with_their_carriers_in_the_crystal": []}, "further_apart_in_r2SCAN": {"charge": -1, "about": "Some pairings beyond nearest neighbours, on the nearest pair's kinds of site, each relaxed once at its spin, with no search. A negative energy means that it's bound more strongly.", "pairings": [{"sites_apart_Å": 4.5, "energy_above_the_nearest_pair_eV": {"r2SCAN": 0.01}}, {"sites_apart_Å": 4.5, "energy_above_the_nearest_pair_eV": {"r2SCAN": 0.02}}]}}, "stable_charges_in_HSE06": [1, 0, -1], "charge_transition_levels": [{"transition": "(+1/0)", "above_valence_band_eV": {"HSE06": 0.06, "r2SCAN": -0.19}, "below_conduction_band_in_HSE06_eV": 3.14}, {"transition": "(0/-1)", "above_valence_band_eV": {"HSE06": 0.48, "r2SCAN": 0.14, "r2SCAN_in_the_large_cell": 0.14}, "below_conduction_band_in_HSE06_eV": 2.72}], "parts_alone": {"Ca_Ga": {"stable_charges_in_HSE06": [1, 0, -1], "charge_transition_levels": [{"transition": "(+1/0)", "above_valence_band_eV": {"HSE06": 0.03}, "below_conduction_band_in_HSE06_eV": 3.17}, {"transition": "(0/-1)", "above_valence_band_eV": {"HSE06": 0.49, "r2SCAN": 0.16, "r2SCAN_in_the_large_cell": 0.16}, "below_conduction_band_in_HSE06_eV": 2.71}]}, "Sc_Ga": {"stable_charges_in_HSE06": [0], "charge_transition_levels": []}}, "states": [{"method": "HSE06", "charge": 1, "stable_for_fermi_levels_eV": [0.0, 0.06], "net_spin_μB": 2, "structure": "One Ca lies on a 4-fold site of Ga, with 5 N at 2.19 to 2.92 Å. One Sc lies on a 4-fold site of Ga, with 4 N at 2.02 to 2.08 Å. Those two atoms are 3.37 Å apart. Its largest moments, in μB, are 0.76 on N and 0.75 on N.", "energy_eV": {"HSE06": 3613.874}, "of_which_Kumagai_Oba_correction_eV": 0.206, "nearest_atoms": ["Ca -0.84 0.48 -1.38", "Sc 0.84 -0.48 1.38", "N -0.85 0.49 0.85", "N 2.54 0.49 0.75", "N 0.84 -2.45 0.74", "N 0.84 -0.48 3.46", "N 1.02 -0.59 -1.83", "N -2.69 -0.68 -1.93", "N -0.75 2.67 -1.93"], "next_state_found": {"method": "HSE06", "higher_by_eV": {"HSE06": 0.51}, "net_spin_μB": 0, "structure": "One Ca lies on a 4-fold site of Ga, with 4 N at 2.22 to 2.25 Å. One Sc lies on a 4-fold site of Ga, with 4 N at 2.00 to 2.07 Å. Those two atoms are 3.32 Å apart."}}, {"method": "HSE06", "charge": 0, "stable_for_fermi_levels_eV": [0.06, 0.48], "net_spin_μB": 1, "structure": "One Ca lies on a 4-fold site of Ga, with 4 N at 2.19 to 2.25 Å. One Sc lies on a 4-fold site of Ga, with 4 N at 2.00 to 2.07 Å. Those two atoms are 3.34 Å apart. Its largest moments, in μB, are 0.76 on N.", "energy_eV": {"HSE06": 3613.932}, "of_which_Kumagai_Oba_correction_eV": 0, "nearest_atoms": ["Ca -0.86 0.45 -1.36", "Sc 0.86 -0.45 1.36", "N -0.84 0.51 0.88", "N 2.55 0.54 0.71", "N 0.84 -2.41 0.71", "N 0.85 -0.45 3.44", "N -0.75 2.57 -1.92", "N 1.05 -0.56 -1.88", "N -2.72 -0.66 -1.98"], "next_state_found": {"method": "HSE06", "higher_by_eV": {"HSE06": 0.03}, "net_spin_μB": 1, "structure": "One Ca lies on a 4-fold site of Ga, with 4 N at 2.21 to 2.28 Å. One Sc lies on a 4-fold site of Ga, with 4 N at 2.01 to 2.08 Å. Those two atoms are 3.33 Å apart. Its largest moments, in μB, are 0.75 on N."}}, {"method": "HSE06", "charge": -1, "stable_for_fermi_levels_eV": [0.48, 3.2], "net_spin_μB": 0, "structure": "One Ca lies on a 4-fold site of Ga, with 4 N at 2.22 to 2.23 Å. One Sc lies on a 4-fold site of Ga, with 4 N at 2.00 to 2.08 Å. Those two atoms are 3.27 Å apart.", "energy_eV": {"HSE06": 3614.41}, "of_which_Kumagai_Oba_correction_eV": 0.098, "nearest_atoms": ["Ca 0.82 -0.47 1.33", "Sc -0.82 0.47 -1.33", "N -1.02 0.58 0.65", "N -0.78 2.44 -1.92", "N -2.51 -0.54 -1.92", "N 0.93 -0.53 -1.85", "N 2.65 0.58 0.64", "N 0.81 -2.58 0.64", "N 0.81 -0.47 3.56"], "next_state_found": {"method": "HSE06", "higher_by_eV": {"HSE06": 0.03}, "net_spin_μB": 0, "structure": "One Sc lies on a 4-fold site of Ga, with 4 N at 1.99 to 2.07 Å. One Ca lies on a 4-fold site of Ga, with 4 N at 2.21 to 2.25 Å. Those two atoms are 3.29 Å apart."}}], "search": {"charges_tried": [-3, -2, -1, 0, 1, 2, 3], "r2SCAN_relaxations_in_the_small_cell": 281, "r2SCAN_relaxations_in_the_main_cell": 13, "HSE06_relaxations": 13}, "host_crystal": {"lattice": "relaxed in r²SCAN", "primitive_cell_Å": ["3.1830 0.0000 0.0000", "-1.5915 2.7566 0.0000", "0.0000 0.0000 5.1833"], "atoms_Å": ["Ga 0.0000 1.8377 0.0001", "Ga 1.5915 0.9189 2.5917", "N 0.0000 1.8377 1.9530", "N 1.5915 0.9189 4.5447"], "static_permittivity_in_r2SCAN_xx_yy_zz": [9.6, 9.6, 10.6], "supercells": {"small": {"atoms": 72, "nearest_image_Å": 9.9}, "main": {"atoms": 156, "nearest_image_Å": 12.6, "matrix": [[3, -1, 1], [-2, -3, 2], [1, -2, -2]], "k_point": [0.23, 0.27, 0.25]}, "large": {"atoms": 312, "nearest_image_Å": 16.4}}}, "run_times": ["search of many r²SCAN relaxations, four at a time, in the small cell, 10 runs (72 atoms): 506 to 1,510 s each on 16 vCPUs (AMD EPYC).", "r²SCAN relaxation, in the main cell, 18 runs: 49 to 229 s each on 8 vCPUs (AMD EPYC).", "HSE06 band edges, in the primitive cell (4 atoms): 11 s on 32 vCPUs (AMD EPYC).", "r²SCAN band edges, in the primitive cell, 2 runs (4 atoms): 6 to 9 s each on 32 vCPUs (AMD EPYC).", "HSE06 relaxation, in the main cell, 14 runs: 6 to 26 s each on one H100.", "r²SCAN relaxation, in the large cell: 58 s on 32 vCPUs (AMD EPYC).", "r²SCAN relaxation, in the large cell, 3 runs: 6 to 11 s each on one H100."]}